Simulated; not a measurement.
{"formula": "Cs3CaCd2Br9", "space_group": "P-3m1", "property": "spin–orbit splittings at the band edges", "method": {"name": "r²SCAN with spin–orbit coupling", "program": "dft", "known_error": "In our tests on 11 semiconductors with no atom heavier than tellurium, r²SCAN's split-off energies were typically 5% under the measured ones (in Carrier and Wei, arXiv:cond-mat/0403409), while its gaps are usually too narrow, and its spin splittings have had only one test against measurement (Sakano et al., arXiv:1205.3005)."}, "notes": ["The bands, and so the gap, were made self-consistent with spin–orbit coupling, with no atom moved.", "The crystal has an inversion, which with time reversal keeps every level twofold, so no band's spins are split.", "The remaining notes are on the crystal's structure and ground state.", "The gap of a halide in r²SCAN+rVV10 is typically 25 to 35% too narrow, by our tests."], "structure": {"cell": {"a": 7.843, "c": 9.61}, "sites": [["Cs", "1a", 0, 0, 0], ["Cs", "2d", "1/3", "2/3", 0.3303], ["Ca", "1b", 0, 0, 0.5], ["Cd", "2d", "1/3", "2/3", 0.8366], ["Br", "3e", 0.5, 0, 0], ["Br", "6i", 0.1695, 0.8305, 0.6706]], "relaxed_in": "r²SCAN+rVV10", "starting_structure": "a calculated one from the Alexandria database"}, "values": {"r²SCAN_gap_without_the_coupling_eV": 2.66, "r²SCAN_gap_with_the_coupling_eV": 2.54, "valence_top_at": "A", "conduction_bottom_at": "Γ", "valence_spin_splitting_meV": 0, "valence_spin_splitting_coefficient_α_eV_Å": 0, "conduction_spin_splitting_meV": 0, "conduction_spin_splitting_coefficient_α_eV_Å": 0}, "ground_state": {"method": "r²SCAN+rVV10", "program": "dft", "energy_above_hull_meV_per_atom": 13, "magnetic_order": "none"}, "notes_on_the_results": {"notes": ["Without the coupling, the valence edge at A has three levels within 1.0 meV. With it, the second pair of levels there lies 2.5 meV lower than the first, and the third 229 meV lower. The closest fit to one threefold level has a split-off energy of 228 meV. That doesn't count as a value, since without the coupling another level lies only 236 meV beyond them, and may be among those pairs.", "Without the coupling, the conduction edge isn't a threefold level that lies clear of the other bands, so it gets no split-off energy."]}, "run_times": {"this_property": ["r²SCAN single point, 2 runs (15 atoms): 12 s (18 k-points) and 19 s (100 k-points) on 4 vCPUs (Intel Xeon).", "r²SCAN single point with band energies, 2 runs (15 atoms, 18 k-points): 6 s (bands at 44 k-points) and 14 s (bands at 30 k-points) on 16 vCPUs.", "r²SCAN+SOC single point with band energies (15 atoms, 18 k-points, with a search for the band edges over many further k-points): 31 s on 16 vCPUs (Intel Xeon).", "Together these used 16 vCPU-minutes."]}}